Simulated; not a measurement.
{"material": "amorphous SiO₂/largely crystalline HfO₂ with an oxide layer of W, at 3.6×10¹⁴ cations/cm²", "family": "thinner and thicker dipole layers between amorphous silica and largely crystalline hafnia", "design": {"dopant": "W", "codopant": null, "share": 50, "cations": 4}, "added_cations_1e14_per_cm2": {"W": 3.63}, "method": "Learned potentials made this structure. NEP89 quenched the two films, and PET-MAD relaxed them, and then, with every mass set to 25 u, melted the middle of the stack at 5000 K, held it at 3200 K for 4.5 ps, cooled it to 1400 K in 9 ps and then to 100 K, and relaxed it. r²SCAN at 500 eV (PAW, Γ point, dipole correction) then relaxed it for up to 12 steps, towards 0.12 eV/Å. Atoms tagged 0 stayed where the potentials put them, and those tagged 2 moved as one body. The undoped stacks' and crystalline oxides' values were calculated beforehand in the DFT code, with the same PAW files. A threshold shift is the vacuum step of a blank, which is the same stack with a layer of HfO₂, less this stack's. The blank's layer has as many cations as this one. What HSE06 adds to the blank is taken from a blank with eight. No cell was tested for whether bonds still join the silica to the hafnia.", "check_against_measurements": "At this dose the method failed its check. With La, Al and Y, mean shifts from the blank were 0.165 V off, where predicting no shift gives 0.166, though the three came out in the measured order. From the stack with no layer, which wasn't the check's zero, they were 0.05 V off. The measured values were interpolated or scaled from other doses, and the other elements and quantities are unchecked at this one. No measured shift was compared for W.", "limits": "There is no silicon channel, gate metal or fixed charge, and the layer was put at the interface by hand. The potentials have no explicit long-range electrostatics. PET-MAD's energies favour large dipoles more than r²SCAN's do, so it probably exaggerates differences between layers. The slab's free faces can set its gap. The melt's height is fixed by an assumed volume for each oxide, which the added thickness mostly repeats.", "note": "This is one small glass. Its step scatters from glass to glass by 0.6 to 1.2 V, depending on the layer, so only the mean of many is a prediction. A state's shares are as the DFT code divides it among the atoms, and another division would give other shares.", "zero_of_the_shifts": "The blank only adds HfO₂ to HfO₂, which should shift nothing, yet its vacuum step lies 0.21 ± 0.05 V from that of the stack with no layer, for an unknown cause. So the zero of these shifts is unsure by about that much, and those from the blank were mostly more negative than the measured ones. This layer's mean shift is negative from the blank and positive from the stack with no layer, so the calculation doesn't show which way it moves a threshold.", "threshold_shift_of_all_cells_V": {"mean": -0.189, "standard_error": 0.075, "cells": 126, "mean_from_the_stack_with_no_layer": 0.023}, "r2SCAN": {"vacuum_step_hafnia_less_silica_eV": 0.283, "slab_gap_eV": 1.938, "highest_filled_state_shares": {"O": 0.95, "Si": 0.0, "Hf": 0.05, "W": 0.0}, "lowest_empty_state_shares": {"O": 0.4, "Si": 0.02, "Hf": 0.0, "W": 0.58}, "threshold_shift_V": -1.271, "largest_force_left_eV_per_angstrom": 0.558, "dopants": {"W": {"effective_coordination_number": 4.13, "oxygen_bond_angstrom": 1.795, "share_of_its_oxygens_on_Si": 0.44, "share_of_its_oxygens_on_Hf": 0.25}}, "Si_O_Si_bridges": 43, "oxygens_on_one_Si": 10, "O_O_bonds": 0}, "structure_from_the_learned_potentials": {"cell_angstrom": [10.5, 10.5, 29.0], "elements": "O O O O O O Si O O O O Si O Si O O O O O O Si Si O O O Si O O Si Si O O Si O O O Si Si O O O Si O Si O Si O O O O O Si Si Si O O Si Si O Si O Si O Si O O O Si O O O Si O O O Hf O O O Hf Hf Hf O O O Hf Hf O O O O O O O O O O O Hf O O Hf O Hf O Hf O O Hf Hf O O Hf O O Hf Hf Hf O O O O O Hf Hf Hf O O O O O O Hf O O O Hf Hf O O Hf Hf O O O O O W O O O O O O O W W O W O", "tags": "1000110101101101010001000110101111010011010010111001100011011011001000101211222212112122121222211111122121122121211221122221211112122112111222121111111111111111", "positions_angstrom": [[0.657, 9.778, 13.338], [0.661, 9.747, 8.461], [6.392, 0.08, 6.196], [7.056, 6.276, 8.086], [0.3, 1.939, 12.575], [6.858, 4.184, 10.085], [3.548, 4.322, 8.708], [2.575, 8.659, 14.99], [1.014, 5.761, 5.838], [3.889, 8.623, 12.66], [8.148, 6.176, 15.429], [2.032, 4.522, 6.137], [4.868, 7.819, 10.169], [6.062, 8.989, 10.072], [0.21, 8.219, 6.343], [8.297, 2.037, 9.689], [8.786, 9.761, 7.186], [3.257, 5.225, 10.022], [6.623, 9.384, 8.61], [3.448, 2.837, 9.355], [7.683, 5.137, 9.017], [8.74, 8.758, 11.758], [4.848, 4.446, 7.738], [6.923, 8.059, 6.26], [3.56, 4.6, 5.485], [10.138, 6.665, 9.864], [5.828, 2.219, 11.355], [0.083, 6.417, 8.249], [1.65, 10.068, 9.697], [8.781, 2.547, 8.21], [8.964, 10.389, 12.024], [1.432, 4.849, 15.09], [3.852, 8.064, 14.156], [5.069, 8.316, 15.152], [0.452, 0.403, 6.083], [1.256, 3.462, 10.67], [10.4, 6.648, 6.639], [6.131, 1.59, 6.763], [0.84, 6.035, 10.735], [8.632, 7.942, 13.189], [1.228, 3.154, 5.688], [1.966, 4.909, 11.005], [7.602, 1.926, 7.323], [0.953, 1.858, 6.649], [9.817, 8.114, 10.658], [5.069, 4.354, 6.132], [8.731, 5.884, 10.017], [7.295, 8.643, 11.039], [3.99, 4.968, 15.925], [2.431, 1.623, 7.258], [10.278, 2.245, 7.703], [1.389, 2.026, 11.392], [9.287, 1.378, 12.612], [3.51, 1.493, 8.451], [5.62, 2.829, 5.811], [5.017, 1.381, 7.917], [6.161, 8.407, 16.341], [7.296, 2.758, 10.781], [8.871, 6.285, 6.153], [3.9, 8.837, 11.064], [0.924, 0.777, 10.475], [7.275, 6.494, 6.494], [8.277, 2.558, 12.065], [8.536, 7.593, 14.819], [2.263, 4.556, 7.749], [8.531, 4.134, 8.078], [5.023, 10.059, 10.808], [10.399, 9.663, 7.015], [6.222, 5.468, 5.739], [3.064, 0.186, 9.26], [2.314, 8.876, 10.612], [7.186, 9.444, 7.075], [9.614, 4.285, 17.652], [4.094, 10.336, 23.503], [4.217, 6.72, 19.659], [9.273, 8.15, 19.354], [9.33, 2.689, 21.501], [7.59, 7.896, 23.457], [7.596, 10.338, 23.505], [5.841, 3.937, 23.085], [5.952, 3.115, 19.359], [7.593, 1.278, 21.98], [5.774, 9.552, 17.457], [7.646, 1.599, 19.841], [4.092, 2.643, 23.452], [0.582, 0.234, 18.171], [4.096, 6.523, 21.979], [9.343, 0.159, 21.691], [7.55, 8.686, 15.543], [4.09, 5.086, 23.511], [2.378, 9.57, 17.83], [2.336, 2.683, 21.5], [0.596, 5.082, 23.515], [9.338, 7.937, 21.5], [5.845, 0.16, 21.688], [7.686, 3.628, 16.077], [7.735, 4.111, 19.309], [5.869, 4.621, 17.866], [2.316, 2.878, 19.388], [7.537, 6.84, 19.836], [3.759, 3.092, 13.971], [5.846, 9.188, 23.077], [5.839, 2.686, 21.497], [3.954, 5.361, 18.019], [7.591, 5.087, 23.515], [9.394, 2.971, 19.335], [5.754, 1.563, 18.094], [0.586, 2.64, 23.456], [9.34, 3.937, 23.09], [5.918, 8.043, 19.373], [5.845, 5.407, 21.695], [9.294, 9.602, 17.881], [7.593, 6.526, 21.985], [2.31, 6.779, 17.841], [9.366, 6.751, 17.911], [2.347, 9.185, 23.078], [0.597, 6.52, 21.983], [7.65, 0.39, 18.189], [0.593, 4.082, 19.733], [2.352, 7.932, 21.493], [7.586, 2.644, 23.458], [4.1, 7.893, 23.451], [9.344, 5.41, 21.703], [2.366, 8.162, 19.321], [4.093, 1.274, 21.978], [0.62, 5.505, 18.263], [0.607, 6.78, 19.857], [9.344, 1.567, 17.88], [0.604, 1.511, 19.814], [0.602, 7.891, 23.449], [0.597, 9.253, 19.578], [2.345, 5.405, 21.692], [9.344, 9.189, 23.083], [2.25, 4.271, 17.866], [2.38, 1.523, 17.882], [0.594, 10.332, 23.508], [7.844, 5.351, 17.428], [4.033, 0.321, 18.297], [3.938, 1.466, 19.915], [2.341, 0.157, 21.689], [0.592, 1.272, 21.982], [2.342, 3.936, 23.085], [7.46, 9.367, 19.536], [5.846, 7.935, 21.493], [4.194, 9.266, 19.578], [4.685, 0.461, 13.558], [2.453, 4.799, 12.519], [7.515, 2.2, 15.091], [6.229, 7.136, 17.383], [3.604, 6.51, 13.938], [10.101, 7.999, 15.285], [2.951, 1.777, 11.877], [8.976, 1.484, 14.223], [6.212, 2.519, 13.928], [0.604, 0.18, 15.972], [3.002, 4.819, 14.425], [0.857, 9.277, 14.952], [7.144, 0.845, 16.104], [4.584, 1.955, 12.783], [4.087, 3.984, 19.539]]}, "structure_after_r2SCAN": {"cell_angstrom": [10.5, 10.5, 29.0], "elements": "O O O O O O Si O O O O Si O Si O O O O O O Si Si O O O Si O O Si Si O O Si O O O Si Si O O O Si O Si O Si O O O O O Si Si Si O O Si Si O Si O Si O Si O O O Si O O O Si O O O Hf O O O Hf Hf Hf O O O Hf Hf O O O O O O O O O O O Hf O O Hf O Hf O Hf O O Hf Hf O O Hf O O Hf Hf Hf O O O O O Hf Hf Hf O O O O O O Hf O O O Hf Hf O O Hf Hf O O O O O W O O O O O O O W W O W O", "tags": "1000110101101101010001000110101111010011010010111001100011011011001000101211222212112122121222211111122121122121211221122221211112122112111222121111111111111111", "positions_angstrom": [[0.705, 9.814, 13.154], [0.661, 9.747, 8.461], [6.392, 0.08, 6.196], [7.056, 6.276, 8.086], [0.292, 1.989, 12.501], [6.845, 4.19, 10.065], [3.548, 4.322, 8.708], [2.771, 9.157, 14.84], [1.014, 5.761, 5.838], [3.934, 8.29, 12.552], [8.298, 6.184, 15.286], [2.032, 4.522, 6.137], [4.884, 7.76, 10.054], [6.061, 8.942, 10.056], [0.21, 8.219, 6.343], [8.291, 2.037, 9.678], [8.786, 9.761, 7.186], [3.261, 5.255, 9.988], [6.623, 9.384, 8.61], [3.448, 2.837, 9.355], [7.683, 5.137, 9.017], [8.768, 8.785, 11.68], [4.848, 4.446, 7.738], [6.923, 8.059, 6.26], [3.56, 4.6, 5.485], [10.136, 6.673, 9.851], [5.807, 2.182, 11.275], [0.083, 6.417, 8.249], [1.656, 10.059, 9.693], [8.781, 2.547, 8.21], [8.962, 10.422, 11.895], [1.367, 4.502, 15.108], [3.714, 8.029, 14.126], [5.072, 7.965, 14.951], [0.452, 0.403, 6.083], [1.266, 3.495, 10.63], [10.4, 6.648, 6.639], [6.131, 1.59, 6.763], [0.838, 6.057, 10.725], [8.744, 7.957, 13.082], [1.228, 3.154, 5.688], [1.971, 4.938, 10.971], [7.602, 1.926, 7.323], [0.953, 1.858, 6.649], [9.828, 8.15, 10.56], [5.069, 4.354, 6.132], [8.734, 5.884, 10.011], [7.304, 8.609, 11.004], [4.036, 5.028, 15.712], [2.431, 1.623, 7.258], [10.278, 2.245, 7.703], [1.403, 2.048, 11.342], [9.297, 1.391, 12.526], [3.51, 1.493, 8.451], [5.62, 2.829, 5.811], [5.017, 1.381, 7.917], [6.141, 8.325, 16.115], [7.265, 2.755, 10.757], [8.871, 6.285, 6.153], [3.902, 8.708, 11.011], [0.934, 0.795, 10.427], [7.275, 6.494, 6.494], [8.261, 2.582, 12.032], [8.65, 7.622, 14.716], [2.263, 4.556, 7.749], [8.531, 4.134, 8.078], [4.999, 9.965, 10.818], [10.399, 9.663, 7.015], [6.222, 5.468, 5.739], [3.064, 0.186, 9.26], [2.32, 8.836, 10.565], [7.186, 9.444, 7.075], [9.69, 4.313, 17.459], [4.176, 10.359, 23.274], [4.286, 6.74, 19.452], [9.349, 8.182, 19.132], [9.412, 2.713, 21.273], [7.672, 7.919, 23.229], [7.678, 10.362, 23.277], [5.923, 3.96, 22.857], [6.013, 3.098, 19.146], [7.675, 1.302, 21.752], [5.667, 9.518, 17.112], [7.724, 1.618, 19.611], [4.174, 2.666, 23.224], [0.653, 0.27, 17.971], [4.178, 6.547, 21.751], [9.425, 0.183, 21.463], [7.537, 8.659, 15.342], [4.172, 5.11, 23.282], [2.397, 9.577, 17.594], [2.418, 2.706, 21.272], [0.678, 5.106, 23.287], [9.42, 7.96, 21.271], [5.927, 0.184, 21.46], [7.781, 3.626, 15.901], [7.799, 4.127, 19.102], [5.93, 4.584, 17.633], [2.408, 2.892, 19.172], [7.61, 6.851, 19.592], [3.727, 3.105, 13.903], [5.928, 9.212, 22.849], [5.921, 2.71, 21.269], [4.055, 5.377, 17.855], [7.673, 5.111, 23.286], [9.475, 2.999, 19.121], [5.829, 1.547, 17.873], [0.668, 2.664, 23.227], [9.422, 3.961, 22.861], [5.97, 8.053, 19.167], [5.927, 5.431, 21.467], [9.381, 9.629, 17.653], [7.675, 6.55, 21.757], [2.402, 6.802, 17.613], [9.456, 6.782, 17.717], [2.429, 9.209, 22.85], [0.679, 6.544, 21.754], [7.735, 0.429, 17.959], [0.68, 4.108, 19.518], [2.434, 7.956, 21.265], [7.668, 2.668, 23.23], [4.182, 7.917, 23.222], [9.426, 5.434, 21.475], [2.419, 8.182, 19.098], [4.175, 1.298, 21.749], [0.715, 5.517, 18.052], [0.702, 6.818, 19.624], [9.398, 1.602, 17.645], [0.673, 1.547, 19.583], [0.684, 7.915, 23.221], [0.661, 9.294, 19.378], [2.427, 5.428, 21.464], [9.426, 9.213, 22.855], [2.361, 4.291, 17.676], [2.458, 1.541, 17.656], [0.676, 10.356, 23.28], [7.921, 5.385, 17.305], [4.095, 0.319, 18.045], [4.037, 1.493, 19.67], [2.423, 0.18, 21.461], [0.674, 1.296, 21.754], [2.424, 3.96, 22.857], [7.49, 9.386, 19.242], [5.928, 7.959, 21.265], [4.248, 9.288, 19.344], [4.641, 0.45, 13.482], [2.534, 4.862, 12.457], [7.53, 2.21, 14.937], [6.306, 7.115, 17.213], [2.821, 6.71, 14.203], [10.204, 8.104, 15.173], [2.945, 1.784, 11.822], [8.992, 1.43, 14.127], [6.188, 2.569, 13.808], [0.647, 0.337, 15.745], [2.873, 4.834, 14.384], [0.943, 9.414, 14.792], [7.114, 0.84, 15.903], [4.574, 1.971, 12.749], [4.175, 4.013, 19.359]]}, "run_times": ["melt and quench of 2 cells with the learned potential PET-MAD, 64 runs (160 atoms): 2,167 to 4,503 s each on 4 vCPUs (AMD EPYC, Intel Xeon).", "r²SCAN relaxation, 128 runs (160 atoms): 120 to 863 s each on 16 vCPUs (AMD EPYC, Intel Xeon).", "HSE06 single point, 4 runs (160 atoms): 440 to 1,287 s each on 16 vCPUs (AMD EPYC, Intel Xeon)."]}